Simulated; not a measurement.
{"formula": "Cs3Ag2PuCl8", "space_group": "C2/m", "property": "relaxed structure and formation energy", "method": {"name": "r²SCAN+rVV10", "program": "dft", "known_error": "On compounds of Pa to Cm in our tests, with or without rVV10, it missed over 50 measured formation enthalpies by 0.07 to 0.08 eV per atom and 147 volumes by 2.2% on average."}, "notes": ["A learned potential took the relaxation's first steps, and DFT finished it. No distortion of lower symmetry was looked for, except any that an order of spins or orbitals brings, so the crystal may be unstable against one.", "The values with spin–orbit coupling rest on a further run, with no atom moved and the spins started along c. All the others leave it out. With Pa to Cm we haven't tested the coupling's effect on the formation energy against measurement, and it can differ much between functionals and between programs.", "The hull is built from a list of measured and predicted phases of these elements, in the same method. Most of those were relaxed by a learned potential and then loosely by DFT, which in a few left the potential's cell as it was.", "In our tests the cohesive energies of 22 transition metals missed by 0.4 eV per atom on average, and a compound carries its elements' errors in proportion.", "In our tests the cohesive energies of Th to Cm missed by up to 1 eV per atom.", "The density takes Pu's mass number as 244.", "A label such as Cs1 counts that element's sites, in the structure's order.", "The formation energy is relative to bcc Cs, fcc Ag, distorted δ-Pu (not its usual form, antiferromagnetic in r²SCAN+rVV10, unlike the real metal) and Cl₂ molecules.", "Our list of phases has no other structure of this formula, so none was compared.", "A partly filled 5f shell has several states in r²SCAN, and a calculation can end in one that is up to 0.1 eV per atom above the lowest, with another gap and another ranking of the magnetic orders. An order of the 5f electrons can distort a crystal far more here than it really does: in our tests it strained a cubic one by 3.5%.", "The moments on plutonium are the spins alone, without the orbital moment, which opposes the spin and is usually as large or larger. The real moments on plutonium, and their order, may be quite different, or they may vanish. With five 5f electrons plutonium's real moment is about 1 μB at most, and with six it is zero, so a larger spin here doesn't mean a larger real moment.", "Plutonium has no stable isotope, so this crystal is radioactive.", "With spin–orbit coupling a gap in r²SCAN+rVV10 is usually too narrow, so it needn't be nearer the real one than the gap without.", "r²SCAN+rVV10 can choose the wrong magnetic order, or give one to a crystal that really has none."], "caution": "Some of these results are doubtful; see the notes after them.", "structure": {"cell": {"a": 12.918, "b": 7.458, "c": 9.775, "beta": 92.53}, "sites": [["Cs", "2a", 0, 0, 0], ["Cs", "4i", 0.3387, 0, 0.6287], ["Ag", "4i", 0.3261, 0, 0.174], ["Pu", "2c", 0, 0, 0.5], ["Cl", "4i", 0.1648, 0, 0.3426], ["Cl", "4i", 0.2658, 0, 0.9395], ["Cl", "8j", 0.0813, 0.2559, 0.6695]], "relaxed_in": "r²SCAN+rVV10", "before_relaxation": {"source": "a calculated one from the Alexandria database", "space_group": "P-3m1", "cell": {"a": 7.593, "c": 10.228}, "sites": [["Cs", "1a", 0, 0, 0], ["Cs", "2d", "1/3", "2/3", 0.3635], ["Ag", "2d", "1/3", "2/3", 0.809], ["Pu", "1b", 0, 0, 0.5], ["Cl", "2d", "1/3", "2/3", 0.0445], ["Cl", "6i", 0.1647, 0.8353, 0.6591]]}}, "values": {"formation_energy_eV_per_atom": -1.868, "energy_above_hull_meV_per_atom": 79, "cohesive_energy_eV_per_atom": 3.5, "band_gap_eV": 1.1, "gap_is_direct": true, "least_direct_gap_eV": 1.1, "density_g_per_cm3": 4.03, "volume_Å3_per_atom": 33.6, "magnetic_order": "ferromagnetic", "kind_of_order_is_decided_in_this_method": false, "net_moment_μB_per_formula_unit": 5.0, "formation_energy_with_spin_orbit_eV_per_atom": -1.858, "band_gap_with_spin_orbit_eV": 0.86, "dimensions_of_bonding": 3, "is_polar": false, "nearest_neighbours_Å": {"Ag–Cl": 2.39, "Pu–Cl": 2.68, "Cs–Cl": 3.22}, "neighbours": {"Cs1": "8 Cl (2 at 3.51, 2 at 3.89 and 4 at 3.93 Å)", "Cs2": "10 Cl at 3.22 to 3.87 Å", "Ag": "4 Cl (1 at 2.39, 2 at 2.63 and 1 at 2.71 Å) [AgCl₄, with angles of 88, 89, 111 and 133°]", "Pu": "6 Cl (2 at 2.68 and 4 at 2.71 Å) [PuCl₆ octahedron, angles 87 to 93°]", "Cl1 and Cl3": "1 Pu at 2.68 to 2.71 Å, 1 Ag at 2.63 to 2.71 Å and 4 Cs at 3.51 to 3.93 Å", "Cl2": "1 Ag at 2.39 Å and 2 Cs at 3.22 and 3.51 Å"}, "lowest_mixture_of_other_formulas": [{"formula": "Cs2PuCl6", "space_group": "P-3m1", "share_of_atoms": 0.643, "formation_energy_eV_per_atom": -2.354, "structure_is_from": "the Materials Project"}, {"formula": "CsAgCl2", "space_group": "Cmcm", "share_of_atoms": 0.286, "formation_energy_eV_per_atom": -1.518, "structure_is_from": "the Materials Project"}, {"formula": "Ag", "share_of_atoms": 0.071}], "energy_above_that_mixture_meV_per_atom": 79}, "notes_on_the_results": {"notes": ["The crystal's relaxation began in space group P-3m1 with 14 atoms in the primitive cell, and didn't keep that symmetry.", "Through its 4 Cl, Ag shares corners with 3 Pu. Through its 6 Cl, Pu shares corners with 6 Ag. That count leaves out Cs.", "The magnetic order is undecided, since the lowest states are too close to rank with confidence.", "The band gap is direct, at the zone-boundary point k = (0, 0, 0.5). Both edges of the gap belong to the majority spin. The valence bands are as high at the zone-boundary point k = (0.5, 0.5, 0), to within 0.01 eV. r²SCAN puts the filled 5f levels of plutonium too high and the empty ones too low, so the real gap may be much wider than r²SCAN's, as it was by 1.5 to 2 eV in our tests of three dioxides. Here k is in the reciprocal axes of the conventional cell."]}, "run_times": {"relaxation_and_ground_state": ["The learned potential PET-OMat, first guess at the structure, which DFT may not use (14 atoms): 10 s on 4 vCPUs (AMD EPYC).", "r²SCAN+rVV10 single point, 4 runs (14 atoms, spin-polarised): from 27 s (36 k-points, light settings) to 53 s (18 k-points) on 4 vCPUs (AMD EPYC), summing to 2.3 min.", "r²SCAN+rVV10 single point, 12 runs (spin-polarised): from 15 s (14 atoms, 4×4×4 k-mesh, light settings) to 5.8 min (14 atoms, 75 k-points) on 16 vCPUs, summing to 22 min.", "r²SCAN+rVV10 relaxation, 5 runs (spin-polarised): from 1.7 min (14 atoms, 240 k-points, 2 steps) to 8.1 min (14 atoms, 18 k-points, 24 steps) on 16 vCPUs, summing to 21 min.", "r²SCAN+rVV10 single point with band energies, 3 runs (14 atoms, spin-polarised): from 28 s (18 k-points, bands at 15 k-points) to 73 s (90 k-points, bands at 42 k-points) on 16 vCPUs (AMD EPYC), summing to 2.4 min.", "r²SCAN+rVV10+SOC single point with band energies, 2 runs (14 atoms, 18 k-points): 2.7 min (bands at 15 k-points) and 6.7 min (with a search for the band edges over many further k-points) on 16 vCPUs (AMD EPYC).", "Together these used 15 vCPU-hours."]}}